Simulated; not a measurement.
{"formula": "AuInSn", "space_group": "P-1", "property": "relaxed structure and formation energy", "method": {"name": "r²SCAN", "program": "dft", "known_error": "On alloys and other crystals with few anions or none in our tests, it missed measured formation enthalpies by 0.05 eV per atom and volumes by 1.5% on average. Its competing phases and elements may have used any of our builds. Put on one zero, their energies agreed within 0.13 meV per atom in nine of ten, but about one magnetic run in fifty ended in another state."}, "notes": ["DFT took every step of the relaxation. No distortion of lower symmetry was looked for, except any that an order of spins or orbitals brings, so the crystal may be unstable against one.", "The values with spin–orbit coupling rest on a further run, with no atom moved. All the others leave it out.", "The hull is built from a list of measured and predicted phases of these elements, in the same method. Most of those were relaxed by a learned potential and then loosely by DFT, which in a few left the potential's cell as it was.", "In our tests the cohesive energies of 22 transition metals missed by 0.4 eV per atom on average, and a compound carries its elements' errors in proportion.", "The states at the Fermi level are averaged over about 0.1 eV.", "The formation energy is relative to fcc Au, tetragonal In and grey Sn.", "r²SCAN puts grey tin, the reference for Sn, about 0.1 eV per atom too far below white tin, the metal (against the real difference in Mehl et al., arXiv:2010.07168). So a metal's formation energy can be about 0.1 eV too high for each Sn atom, as our fit to measured intermetallics also finds, with a wide scatter. That changes its energy above the hull only where elemental Sn is a competing phase."], "caution": "Some of these results are doubtful; see the notes after them.", "structure": {"cell": {"a": 4.362, "b": 5.325, "c": 7.022, "alpha": 78.22, "beta": 72.57, "gamma": 67.37}, "sites": [["Au", "2i", 0.1513, 0.3824, 0.3126], ["In", "2i", 0.4061, 0.7998, 0.3843], ["Sn", "2i", 0.1777, 0.7242, 0.9325]], "relaxed_in": "r²SCAN", "before_relaxation": {"source": "a calculated one from the Alexandria database", "space_group": "P-1", "cell": {"a": 4.372, "b": 5.33, "c": 7.085, "alpha": 78.07, "beta": 73.01, "gamma": 69.74}, "sites": [["Au", "2i", 0.1237, 0.3954, 0.3123], ["In", "2i", 0.4094, 0.8058, 0.3754], ["Sn", "2i", 0.1976, 0.7312, 0.9284]]}}, "values": {"formation_energy_eV_per_atom": -0.119, "energy_above_hull_meV_per_atom": 85, "cohesive_energy_eV_per_atom": 3.15, "band_gap_eV": 0.0, "states_at_fermi_level_per_eV_per_atom": 0.29, "unenhanced_sommerfeld_coefficient_mJ_per_K2_per_mol_of_atoms": 0.67, "density_g_per_cm3": 10.0, "volume_Å3_per_atom": 23.82, "magnetic_order": "none", "formation_energy_with_spin_orbit_eV_per_atom": -0.126, "band_gap_with_spin_orbit_eV": 0.0, "states_at_fermi_level_with_spin_orbit_per_eV_per_atom": 0.29, "dimensions_of_bonding": 3, "is_polar": false, "nearest_neighbours_Å": {"Au–Sn": 2.8, "Au–In": 2.86}, "neighbours": {"Au": "3 Sn (1 at 2.80, 1 at 2.82 and 1 at 2.91 Å), 5 In at 2.86 to 3.11 Å and 1 Au at 2.87 Å", "In": "5 Au at 2.86 to 3.11 Å, 3 In (1 at 3.19, 1 at 3.38 and 1 at 3.45 Å) and 6 Sn at 3.50 to 3.83 Å", "Sn": "3 Au (1 at 2.80, 1 at 2.82 and 1 at 2.91 Å), 3 Sn (1 at 2.95, 1 at 3.16 and 1 at 3.17 Å) and 6 In at 3.50 to 3.83 Å"}, "lowest_mixture_of_other_formulas": [{"formula": "AuIn2", "space_group": "Fm-3m", "share_of_atoms": 0.5, "formation_energy_eV_per_atom": -0.312, "structure_is_from": "the Materials Project"}, {"formula": "Au2Sn3", "space_group": "Pnma", "share_of_atoms": 0.417, "formation_energy_eV_per_atom": -0.115, "structure_is_from": "our own calculations"}, {"formula": "Sn", "share_of_atoms": 0.083}], "energy_above_that_mixture_meV_per_atom": 85, "lower_form_from_a_second_start": {"space_group": "P-1", "cell": {"a": 4.533, "b": 4.948, "c": 7.072, "alpha": 77.4, "beta": 82.13, "gamma": 81.14}, "sites": [["Au", "2i", 0.2736, 0.3168, 0.2774], ["In", "2i", 0.2645, 0.7617, 0.4675], ["Sn", "2i", 0.1795, 0.7498, 0.9485]]}}, "notes_on_the_results": {"notes": ["Started from a learned potential's guess instead, DFT relaxes the crystal into another form, with space group P-1 and 25.35 Å³ per atom, which is 37 meV per atom lower.", "Neighbours in that form: Au has 3 Sn (1 at 2.78, 1 at 2.83 and 1 at 2.87 Å) and 4 In at 2.79 to 2.88 Å. In has 4 Au at 2.79 to 2.88 Å, 3 In (1 at 3.09, 1 at 3.15 and 1 at 3.55 Å) and 1 Sn at 3.36 Å. Sn has 3 Au (1 at 2.78, 1 at 2.83 and 1 at 2.87 Å), 2 Sn at 2.92 and 3.07 Å and 1 In at 3.36 Å.", "The other values and the later notes are of the crystal, and not of that form.", "Another structure of this formula, one from Alexandria in space group P4_2/mmc, lies 66 meV per atom below the crystal. That structure has a formation energy of −0.185 eV per atom and 24.4 Å³ per atom, and is listed with 6 atoms in its primitive cell. On its own mesh of k-points, that structure's gap is zero in r²SCAN.", "No lower state came from starting with parallel spins."]}, "run_times": {"relaxation_and_ground_state": ["The learned potential PET-MAD, first guess at the structure, which DFT may not use (6 atoms): 10 s on 4 vCPUs (AMD EPYC).", "r²SCAN single point, 4 runs (6 atoms): from 16 s (224 k-points, light settings) to 32 s (72 k-points, spin-polarised) on 4 vCPUs (Intel Xeon), summing to 95 s.", "r²SCAN single point, 5 runs (6 atoms): from 9 s (224 k-points, spin-polarised, light settings) to 18 s (640 k-points) on 16 vCPUs (Intel Xeon), summing to 63 s.", "r²SCAN relaxation, 5 runs (6 atoms): from 12 s (108 k-points, 7 steps) to 74 s (720 k-points, 8 steps) on 16 vCPUs (Intel Xeon), summing to 3.8 min.", "r²SCAN single point with band energies (6 atoms, 315 k-points, bands at 859 k-points): 21 s on 16 vCPUs (Intel Xeon).", "r²SCAN single point with density of states (6 atoms, 140 k-points, 1,120-point k-mesh for the density of states): 14 s on 16 vCPUs (Intel Xeon).", "r²SCAN+SOC single point with density of states (6 atoms, 140 k-points, 1,120-point k-mesh for the density of states): 33 s on 16 vCPUs (Intel Xeon).", "Together these used 1.7 vCPU-hours."]}}